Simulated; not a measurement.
{"formula": "TaFeSb", "space_group": "F-43m", "property": "Raman spectrum", "method": {"name": "harmonic modes at Γ, from force constants, Born charges and Raman tensors by perturbation theory in r²SCAN, with Placzek's formula for a powder's areas at 532 nm and 300 K, off resonance", "program": "The DFT code, with our own scripts for the modes, their symmetries and their areas", "known_error": "In our tests on 40 insulators, half of 110 measured Raman lines were met within 1.4%, and nine in ten within 7%; the line of largest area was the one that is measured strongest in 8 of 10 crystals (whose spectra we took from memory), and no efficiency was set against a measured one."}, "notes": ["Strongest means of largest area. Widths aren't calculated, and a narrow line may stand taller.", "Only a few kinds of bond are examined in naming a mode's motion, so it may also stretch others.", "The values leave out spin–orbit coupling."], "caution": "Some of these results are doubtful; see the notes after them.", "values": {"lines_allowed_by_symmetry": 2, "strongest_line_cm-1": 182, "strongest_line_percent_of_area": 79, "strongest_line_efficiency_1e-9_per_cm_per_sr": 6500, "total_efficiency_1e-9_per_cm_per_sr": 8300, "lines": [{"frequency_cm-1": 182, "symmetry": "T2", "area_percent_of_strongest": 100, "kinetic_energy_and_motion": "Sb 51%, Ta 46%"}, {"frequency_cm-1": 276, "symmetry": "T2", "area_percent_of_strongest": 27, "kinetic_energy_and_motion": "Fe 81%, Sb 15%; stretches Fe–Sb"}], "optical_modes_by_where_symmetry_allows_them": {"Raman and infrared": "2T2"}, "mean_electronic_permittivity": 19.4}, "structure": {"cell": {"a": 5.914}, "sites": [["Ta", "4a", 0, 0, 0], ["Fe", "4c", 0.25, 0.25, 0.25], ["Sb", "4b", 0.5, 0.5, 0.5]], "relaxed_in": "r²SCAN", "starting_structure": "a calculated one from the Alexandria database"}, "ground_state": {"method": "r²SCAN", "program": "dft", "energy_above_hull_meV_per_atom": 0, "magnetic_order": "none"}, "notes_on_the_results": {"notes": ["With a least direct gap of only 1.71 eV in r²SCAN, the Raman strengths are rough, and in our test a gap of 1.2 eV gave ZnO the wrong strongest line. They grow fast as a gap narrows, so any error in the gap shows in them, and a laser of 2.33 eV that is near the real gap, or above it, gives other strengths, by resonance.", "Polar modes are given at their transverse frequencies, with only the Raman area that is scattered within about 15 cm⁻¹ of those. Their longitudinal and oblique waves scatter at other frequencies, up to 360 cm⁻¹, and are left out of the lines, the total and the shares.", "A separate calculation of its harmonic spectrum, by frozen waves, found no imaginary mode at its own wavevectors.", "The remaining notes are on the crystal's structure and ground state.", "Without spin–orbit coupling, a narrow gap in r²SCAN of a compound of Sb, Te, Hg or Tl can be too wide as well as too narrow."]}, "run_times": {"this_property": ["r²SCAN DFPT Γ-point phonons, permittivity and Born charges with their ground state (3 atoms, 7×7×7 k-mesh, further k-points of its own for the field's response): 12 s on 4 vCPUs (AMD EPYC).", "r²SCAN DFPT Raman tensors and χ⁽²⁾ with their ground state (3 atoms, 6×6×6 k-mesh, further k-points of its own for the field's response): 15 s on 16 vCPUs (AMD EPYC).", "Together these used 4.8 vCPU-minutes."]}}